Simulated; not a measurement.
{"formula": "Ni2GaAs", "space_group": "P2_1/c", "property": "electric field gradients and quadrupole couplings", "method": {"name": "r²SCAN", "program": "our DFT code", "known_error": "In our tests on 74 crystals, 83 quadrupole couplings of various elements lay typically 10% from the measured ones, and within 25% four times in five, though small ones can be far off."}, "notes": ["The gradients are for atoms at rest. Vzz is the tensor's principal value of largest size. A coupling is the size of eQVzz/h, for the isotope's tabulated quadrupole moment Q (Stone, IAEA, INDC(NDS)-0833, 2021). A site's number counts its element's sites in the structure's order."], "caution": "Some of these results are doubtful; see the notes after them.", "structure": {"cell": {"a": 7.017, "b": 5.748, "c": 5.32, "beta": 90.3}, "sites": [["Ni", "4e", 0.1088, 0.1966, 0.4934], ["Ni", "4e", 0.3624, 0.6883, 0.0048], ["Ga", "4e", 0.3801, 0.1052, 0.1947], ["As", "4e", 0.1354, 0.5759, 0.3091]], "relaxed_in": "r²SCAN", "starting_structure": "a calculated one from the Alexandria database"}, "values": {"sites": {"Ni1": {"Vzz_1e21_V_per_m2": -1.17, "asymmetry": 0.6, "isotope": "61Ni", "quadrupole_coupling_size_MHz": 4.59, "highest_NQR_line_MHz": 2.43}, "Ni2": {"Vzz_1e21_V_per_m2": -1.41, "asymmetry": 0.54, "isotope": "61Ni", "quadrupole_coupling_size_MHz": 5.5, "highest_NQR_line_MHz": 2.88}, "Ga": {"Vzz_1e21_V_per_m2": 5.72, "asymmetry": 0.51, "isotope": "69Ga", "quadrupole_coupling_size_MHz": 23.6, "highest_NQR_line_MHz": 12.3}, "As": {"Vzz_1e21_V_per_m2": -7.46, "asymmetry": 0.41, "Vzz_axis": "towards a neighbouring Ni", "isotope": "75As", "quadrupole_coupling_size_MHz": 56.1, "highest_NQR_line_MHz": 28.8}}}, "ground_state": {"method": "r²SCAN", "program": "our DFT code", "energy_above_hull_meV_per_atom": 26, "magnetic_order": "none"}, "notes_on_the_results": {"notes": ["By Löwdin's projections, As's p orbital along the axis of Vzz holds 1.28 electrons, and the two across it 1.18 each on average. These counts move charge from anions to cations, so they compare only between sites with like neighbours, and to about 0.03 electron. In our tests an imbalance of under 0.2 electron followed the gradient poorly.", "The gradient at Ni1 and Ni2 is less sure than the known error says. In our repeats of gradients over 0.3 × 10²¹ V/m² that passed our other checks, our DFT code's and VASP's sizes differed by over a quarter at 17 of 48 sites of Ni and 12 of 44 of Ir, against 4% of all others.", "At Ni1, Ni2 and Ga, a coarser mesh of k-points may change the gradient by up to a quarter, or by 0.04 × 10²¹ V/m² where it is small."]}, "run_times": {"this_property": ["Our DFT code, r²SCAN single point with electric field gradients, 2 runs (16 atoms): 23 s (420 k-points) and 47 s (840 k-points) on 16 vCPUs (Intel Xeon).", "Our DFT code, r²SCAN single point (16 atoms, 420 k-points): 41 s on 16 vCPUs (Intel Xeon).", "Together these used 30 vCPU-minutes."]}}